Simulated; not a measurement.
{"formula": "MgSO4", "space_group": "Pnma", "property": "Seebeck coefficient against doping and temperature", "of": {"carriers": "electrons"}, "method": {"name": "Boltzmann equation at a constant relaxation time, on r²SCAN's bands with spin–orbit coupling", "program": "The DFT code and BoltzTraP2 26.3.1", "known_error": "In our only tests with gaps over 1 eV in r²SCAN, on three oxides and TiCoSb, whose gaps reach 2.2 eV, it fell short of all 14 measured coefficients, typically by a third. Our checks add no k-points between the lines that a note describes, so a value can occasionally be off by several times what they show, above all where many bands cross near an edge, as in a supercell."}, "notes": ["Each mass is that of one parabolic band with as many electrons and the same conductivity or Seebeck coefficient.", "The values without an axis are for grains of all orientations side by side.", "While one sign of carrier conducts, the coefficient depends on how the relaxation time changes with energy, and not on its length. The second set of values has scattering in proportion to the density of states, which in doped crystals missed measurements by more, nearly always falling short, and sometimes had the wrong sign.", "The highest power factor is sought among the dopings of 10¹⁷ to 10²¹ per cm³ that give the coefficient the carriers' own sign, and leave the Fermi level within 0.5 eV of the gap.", "Doping only moves the Fermi level in the static crystal's bands, which is crude at 10²¹ per cm³. Phonon drag and polarons are left out, and whether the crystal can be so doped or so heated isn't calculated.", "The remaining notes are on the crystal's structure and ground state.", "The gap in r²SCAN is typically 20 to 30% too narrow, by our tests."], "structure": {"cell": {"a": 8.611, "b": 6.66, "c": 4.756}, "sites": [["Mg", "4a", 0, 0, 0], ["S", "4c", 0.1788, 0.25, 0.476], ["O", "4c", 0.1244, 0.25, 0.7728], ["O", "4c", 0.3529, 0.25, 0.4613], ["O", "8d", 0.1249, 0.0674, 0.3367]], "relaxed_in": "r²SCAN", "starting_structure": "a measured one from the Crystallography Open Database"}, "values": {"net_doping_per_cm3": [1e+18, 1e+19, 1e+20, 1e+21], "seebeck_coefficient_microvolt_per_K": {"300 K": [-406, -216, -70, null], "600 K": [-497, -301, -126, null], "900 K": [-550, -353, -168, null]}, "seebeck_coefficient_with_scattering_by_density_of_states_microvolt_per_K": {"300 K": [-362, -175, -46, null], "600 K": [-450, -256, -90, null], "900 K": [-502, -306, -127, null]}, "seebeck_coefficient_by_axis_microvolt_per_K": {"a": {"300 K": [-406, null, null, null], "600 K": [-497, -301, -126, null], "900 K": [-550, -353, -169, null]}, "b": {"300 K": [null, null, -70, null], "600 K": [-496, -301, -125, null], "900 K": [-549, -352, -167, null]}, "c": {"300 K": [-407, -216, -70, null], "600 K": [-497, -301, -126, null], "900 K": [-550, -353, -169, null]}}, "conductivity_over_relaxation_time_1e18_per_ohm_m_s": {"300 K": [0.055, 0.55, 5.3, null], "600 K": [0.054, 0.53, 5.2, null], "900 K": [0.052, 0.52, 5.1, null]}, "conductivity_over_relaxation_time_by_axis_1e18_per_ohm_m_s": {"a": {"300 K": [0.059, null, 5.7, null], "600 K": [0.057, 0.57, 5.6, null], "900 K": [0.056, 0.56, 5.5, null]}, "b": {"300 K": [null, null, 4.8, null], "600 K": [0.049, 0.49, 4.7, null], "900 K": [0.048, 0.47, 4.6, null]}, "c": {"300 K": [0.056, 0.56, 5.4, null], "600 K": [0.055, 0.54, 5.3, null], "900 K": [0.053, 0.53, 5.2, null]}}, "fermi_level_above_the_conduction_band_bottom_eV": {"300 K": [-0.06, 0.01, 0.15, null], "600 K": [-0.17, -0.04, 0.13, null], "900 K": [-0.3, -0.12, 0.11, null]}, "conductivity_mass_in_electron_masses": {"300 K": [0.51, 0.52, 0.53, null], "600 K": [0.53, 0.53, 0.54, null], "900 K": [0.54, 0.54, 0.55, null]}, "seebeck_mass_in_electron_masses": {"300 K": [0.51, 0.51, 0.52, null], "600 K": [0.51, 0.51, 0.52, null], "900 K": [0.52, 0.52, 0.52, null]}, "highest_power_factor_over_relaxation_time_1e10_W_per_m_K2_s": {"300 K": 3.0, "600 K": 8.3, "900 K": 15}, "doping_at_that_power_factor_per_cm3": {"300 K": 3e+19, "600 K": 9e+19, "900 K": 2e+20}, "seebeck_coefficient_at_that_power_factor_microvolt_per_K": {"300 K": -130, "600 K": -133, "900 K": -134}, "gap_of_these_bands_eV": 6.64}, "ground_state": {"method": "r²SCAN", "program": "dft", "energy_above_hull_meV_per_atom": 5, "magnetic_order": "none"}, "notes_on_the_results": {"notes": ["The bands have a gap of 6.64 eV, against a gap of 6.64 eV without spin–orbit coupling.", "Within 0.3 eV of their bottom, the conduction bands have minima at Γ (one valley).", "The sums count the calculated bands' states within 1.2 eV of the band edges, with BoltzTraP2's limit on the Fermi function's argument (fd._FD_XMAX) set to 60. For the second set, our script finds the mean squared velocity at each energy in bins of 0.005 meV, on up to eight randomly shifted k-meshes.", "BoltzTraP2 interpolated the bands from 358 k-points that symmetry leaves distinct, and misses further points near the edges by about 1 meV. The crystal's lattice planes lie up to 8.6 Å apart, so each k-point near a band edge was put on a line of 12 across the zone, at right angles to those planes. As a check, the sums were repeated with lines of half as many, and with a Fourier series that is smoother from one line to the next, each time with other random shifts. That changes the given tables of Seebeck coefficients and conductivities by 5% or less, with a coefficient's size taken as at least 86 μV/K and at most 500. Any that it changes by over 5%, or doesn't give, is null, as is an axis's coefficient wherever its conductivity is. So is any mass or power factor that rests on one, or itself changes by over 10%, or whose best doping isn't settled.", "A Seebeck coefficient is also null where the Fermi level would lie over 0.5 eV beyond the gap, which wasn't calculated.", "The remaining notes are on the crystal's structure and ground state.", "The crystal lies 5 meV per atom above another structure of this formula, a measured one (COD 2300128) in space group Cmcm."]}, "run_times": {"this_property": ["r²SCAN+SOC single point with band energies, 3 runs (24 atoms, 36 k-points): from 17 s (bands at 36 k-points) to 46 s (bands at 91 k-points) on 16 vCPUs (AMD EPYC), summing to 82 s.", "r²SCAN+SOC single point with band energies (24 atoms, 36 k-points, bands at 240 k-points): 3.0 min on 16 vCPUs (Intel Xeon).", "BoltzTraP2, band interpolation and Boltzmann transport, 3 runs (24 atoms, 14 bands): from 23 s (233 irreducible k-points) to 26 s (358 irreducible k-points) on 4 vCPUs (AMD EPYC), summing to 72 s.", "BoltzTraP2, band interpolation and search for valleys (24 atoms, 14 bands, 124 irreducible k-points): 2 s on 4 vCPUs (AMD EPYC).", "Together these used 76 vCPU-minutes."]}}